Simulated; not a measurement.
{"formula": "Rb2TlHoF6", "space_group": "I4/m", "property": "orbital make-up of the electronic states", "method": {"name": "r²SCAN, with Löwdin's projections of the states", "program": "our DFT code", "known_error": "In our tests on 61 crystals, our DFT code and VASP agreed within 0.05 eV on a centre and 1 point on a share nine times in ten, but another choice of orbitals often changes a share by 10 to 60% of itself, and typically moves a centre by 0.1 eV, or by 0.3 for an early metal's d and 0.7 for a metal's p."}, "notes": ["Our DFT code projects the states on free atoms' orbitals, made orthogonal by Löwdin's method, and our own script averages over energy, so counts and shares are approximate.", "A shell's centre is the mean energy of the middle 80% of its filled states, over all its element's atoms, and its marks are the means around their 10% and 90% points. Its count includes its share of the bonds, so a formally empty shell has one too.", "What a shell has below the lowest energy that is counted, as in the 2s bands of N, O and F, is left out, so its count can be short.", "Energies are from the valence-band top, and states are counted down to −12 eV, or −17 for Rb 4p and Tl 6s. A shell may have gaps between its marks, so its centre is a mean and needn't be a level. Weight in a distant band can pull a mark far out, and the centre too.", "The shares of the highest filled and the lowest empty state are means over any states that are degenerate with them. Those within 0.3 eV can differ, since a flatter band nearby can outweigh that state.", "The d shell of Ho is wide enough to take in part of the neighbours' states, so its weight in the filled states can be too high.", "These states are calculated without spin–orbit coupling, which would split Rb 4p and Tl 6p.", "The remaining notes are on the crystal's structure and ground state.", "Ho is calculated as trivalent, with its 4f electrons held in the core, so their moment and levels are left out. Its PAW file is pslibrary's, regenerated with an added f projector that was set by agreement with VASP.", "The gap in r²SCAN is usually too narrow, but the 4f levels that are left out, above all Pr's and Tb's, can really lie inside a wide gap, and make the real one narrower still.", "With spin–orbit coupling a gap in r²SCAN is usually too narrow, so it needn't be nearer the real one than the gap without.", "The ground state's values with spin–orbit coupling are our DFT code's without it, plus the changes that VASP finds in r²SCAN, since our DFT code can't add it with our PAW files that hold 4f electrons in the core."], "caution": "Some of these results are doubtful; see the notes after them.", "structure": {"cell": {"a": 6.532, "c": 9.638}, "sites": [["Rb", "4d", 0, 0.5, 0.25], ["Tl", "2a", 0, 0, 0], ["Ho", "2b", 0, 0, 0.5], ["F", "4e", 0, 0, 0.2762], ["F", "8h", 0.1996, 0.3639, 0]], "relaxed_in": "r²SCAN", "starting_structure": "a calculated one, made by putting other elements into a structure from the Materials Project or the Crystallography Open Database and relaxing it with the learned potential PET-OMat"}, "values": {"filled_shells": {"Rb 4p": {"electrons_per_atom": 6.0, "centre_eV": -8.92, "lower_mark_eV": -9.0, "upper_mark_eV": -8.8}, "Tl 6s": {"electrons_per_atom": 1.9, "centre_eV": -1.94, "lower_mark_eV": -4.5, "upper_mark_eV": -0.1}, "Tl 6p": {"electrons_per_atom": 0.4, "centre_eV": -3.1, "lower_mark_eV": -6.3, "upper_mark_eV": -2.3}, "Ho 5d": {"electrons_per_atom": 1.1, "centre_eV": -3.17, "lower_mark_eV": -4.1, "upper_mark_eV": -2.6}, "F 2p": {"electrons_per_atom": 5.7, "centre_eV": -2.58, "lower_mark_eV": -3.5, "upper_mark_eV": -2.0}}, "shares_within_0.3_eV_of_the_valence_band_top_percent": {"Tl 6s": 50, "F 2p": 43, "Ho 5d": 2, "the rest": 5}, "shares_within_0.3_eV_of_the_conduction_band_bottom_percent": {"Tl 6p": 53, "F 2p": 5, "Tl 6s": 2, "Ho 5d": 1, "the rest": 40}, "shares_of_the_highest_filled_state_percent": {"Tl 6s": 49, "F 2p": 47, "the rest": 4}, "shares_of_the_lowest_empty_state_percent": {"Tl 6p": 47, "F 2p": 5, "Ho 5d": 3, "Tl 6s": 2, "the rest": 43}}, "ground_state": {"method": "r²SCAN", "program": "our DFT code", "energy_above_hull_meV_per_atom": 32, "magnetic_order_without_4f_moments": "none"}, "notes_on_the_results": {"notes": ["The highest energy at which Rb 4p holds most of the states is −8.81 eV, with no empty range between that and the next filled states.", "The rest of the states lies in shells that aren't named, such as most elements' outer s, or in no orbital, as between the atoms. At the conduction-band bottom it is so large that the named shells are a poor description. Most metals' empty p shells aren't projected on, so their neighbours' counts and shares take in part of that weight.", "The remaining notes are on the crystal's structure and ground state.", "The ground state's band edges weren't searched for again with spin–orbit coupling, so its gap with that may be too wide."]}, "run_times": {"this_property": ["Our DFT code, r²SCAN single point with density of states (10 atoms, 5×5×5 k-mesh, 12×12×12 k-mesh for the density of states): 28 s on 16 vCPUs (Intel Xeon)."]}}